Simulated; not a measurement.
{"formula": "NiRh4Ir4", "space_group": "I4/mmm", "property": "magnetic ground state among collinear orders", "method": {"name": "r²SCAN", "program": "dft", "known_error": "On metals of V to Ni other than oxides and halides in our tests, it told rightly whether a magnet has a net moment or is an antiferromagnet in 82 of 96, made strong magnets' net moments 14% too large on average, and gave moments to 13 of 22 that have no magnetic order. Its competing phases and elements may have used any of our builds. Put on one zero, their energies agreed within 0.13 meV per atom in nine of ten, but about one magnetic run in fifty ended in another state."}, "notes": ["The moments are spins alone, and a site's is that within a sphere whose radius is about 0.4 of its atom's shortest bond.", "The values with spin–orbit coupling rest on a further run, with no atom moved and the spins started along c. All the others leave it out.", "Plain r²SCAN's moments in the antiferromagnetic metals that we tested were about right where the measured ones are large, but 1 to 2 μB too high where those are about 2 μB or less. Plain r²SCAN also gives moments, small or large, to many metals that have no magnetic order."], "caution": "Some of these results are doubtful; see the notes after them.", "structure": {"cell": {"a": 8.046, "c": 3.786}, "sites": [["Ni", "2a", 0, 0, 0], ["Rh", "8i", 0.3301, 0, 0], ["Ir", "8h", 0.334, 0.334, 0]], "relaxed_in": "r²SCAN", "starting_structure": "a calculated one from the Alexandria database"}, "values": {"magnetic_order": "antiferromagnetic", "kind_of_order_is_decided_in_this_method": false, "net_moment_μB_per_formula_unit": 0.0, "site_moments_μB": {"Ni": [0.46, -0.46], "Rh": [0.06, -0.06], "Ir": [0.07, -0.07]}, "with_spin_orbit": {"sizes_of_spin_moments_μB": {"Ni": 0.36}}, "without_it_on_the_same_k_points": {"sizes_of_spin_moments_μB": {"Ni": 0.45}}, "list_of_orders": [{"order": "parallel spins (0.2 μB on Ni)", "energy_meV_per_magnetic_atom": 0}, {"order": "the ground state's order (spins opposed in all of the Ni–Ni pairs at 6.00 Å)", "energy_meV_per_magnetic_atom": 9.2}, {"order": "spins opposed in half of the Ni–Ni pairs at 6.00 Å", "energy_meV_per_magnetic_atom": 11.0}, {"order": "parallel spins (0.3 μB on Ni)", "energy_meV_per_magnetic_atom": 13.2}]}, "ground_state": {"method": "r²SCAN", "program": "dft", "energy_above_hull_meV_per_atom": 20}, "notes_on_the_results": {"notes": ["By their coarse meshes of k-points, the list's energies can be several meV off.", "The magnetic order is undecided, since the lowest states are too close to rank with confidence. One of them has a net moment of 0.5 μB per formula unit, and the values are for another. Spins are parallel out to 3.79 Å, and opposed in all of the Ni–Ni pairs at 6.00 Å and in none at 7.57 Å. The spins form alternating (100) layers, 4.0 Å apart. DFT often gives a metal weak moments that the real one lacks, so this one's may not be real.", "This is the lowest state found from six collinear starts. The list's distances and energies, per Ni, are from rougher runs with fewer k-points, on the structure relaxed from parallel spins. With the two compared states relaxed and with the full k-points, this state lies 3.8 meV per Ni below parallel spins."]}}